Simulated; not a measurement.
{"formula": "RuAs", "space_group": "Pnma", "property": "surface energy and work function", "of": {"face": "(1 0 1)", "termination": "As, with As at 0.59 Å and 2 Ru at 0.72 Å beneath it as cut"}, "method": {"name": "r²SCAN on a slab", "program": "dft", "known_error": "In our r²SCAN tests on four faces of Fe and Ni, work functions were 0.25 to 1.0 eV too low, and Fe's mean surface energy matched measurement; other magnets' are untested."}, "notes": ["The slab was started in the crystal's magnetic order, and no other was tried at the face.", "The surface stress is rough: in our test on one face of a metal, it went from 0.8 to 1.9 N/m with the mesh and the thickness.", "The moments are sizes, for each element's outermost atoms, however deep those lie. Each is within a sphere whose radius is about 0.4 of its atom's shortest bond, so a change in that bond at the face changes the value by that alone.", "The cut breaks 21.0 Ru–As (2.47 to 2.58 Å) and 7.0 Ru–Ru (2.93 Å) bonds per nm², for the two new faces together.", "The slab is bare and stoichiometric. A learned potential (PET-OMat) chose its cut and starting positions, from which r²SCAN relaxed it. A reconstruction may have been missed, and no other thickness was tried.", "The remaining notes are on the crystal's structure and ground state.", "r²SCAN can give a metal moments that are too large, or that the real one lacks, and can choose the wrong order."], "caution": "The crystal's structure or ground state is in some doubt; see the notes after the results.", "structure": {"cell": {"a": 5.735, "b": 3.345, "c": 6.346}, "sites": [["Ru", "4c", 0.0028, 0.25, 0.2044], ["As", "4c", 0.3037, 0.25, 0.9304]], "relaxed_in": "r²SCAN", "starting_structure": "a calculated one from the Materials Project", "slab": {"atoms": 24, "thickness_A": 12.8, "surface_cell": {"a": 3.34, "b": 8.55, "gamma": 90.0}}}, "values": {"surface_energy_J_per_m2": 1.26, "work_function_eV": 4.97, "tensile_surface_stress_averaged_over_directions_N_per_m": 3.4, "outer_atoms_move_out_from_slab_middle_A": {"As": -0.09}, "moment_within_spheres_of_topmost_atoms_μB": {"Ru": 0.19}, "their_moment_within_spheres_in_the_crystal_μB": {"Ru": 0.32}}, "ground_state": {"method": "r²SCAN", "program": "dft", "energy_above_hull_meV_per_atom": 32, "magnetic_order": "antiferromagnetic"}, "notes_on_the_results": {"notes": ["The remaining notes are on the crystal's structure and ground state.", "The ground state leaves out spin–orbit coupling, which is strong on Ru, and can change or remove the moments, and with them the order and any gap."]}, "run_times": {"this_property": ["The learned potential PET-OMat, first guess at the structure, which DFT may not use (8 atoms): 8 s on 4 vCPUs (AMD EPYC).", "The learned potential PET-OMat, screening and relaxations of candidate slabs, 4 runs (at most 96 atoms): from 38 s (1 face) to 3.4 min (13 faces) on 16 vCPUs (AMD EPYC), summing to 5.5 min.", "r²SCAN relaxation in a fixed cell, 4 runs (spin-polarised, cell with vacuum): from 77 s (16 atoms, 66 k-points, 5 steps) to 6.6 min (32 atoms, 42 k-points, 8 steps) on 16 vCPUs (AMD EPYC), summing to 14 min.", "r²SCAN single point, 7 runs (spin-polarised): from 36 s (8 atoms, 1,836 k-points) to 3.3 min (32 atoms, 90 k-points, cell with vacuum) on 16 vCPUs (AMD EPYC), summing to 13 min.", "Together these used 8.5 vCPU-hours.", "These runs were for 4 cuts of its faces together."]}}